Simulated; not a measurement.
{"formula": "Ca3Ga4", "space_group": "Immm", "property": "surface energy and work function", "of": {"face": "(0 0 1)", "termination": "Ca, with Ga at 0.88 Å beneath it as cut"}, "method": {"name": "r²SCAN on a slab", "program": "dft", "known_error": "In our r²SCAN tests, work functions were 0.2 eV too low on average and up to 0.7 (37 faces of 16 crystals), and five elements' mean surface energies within 21% of measurement; compounds' are untested."}, "notes": ["The surface stress is rough: in our test on one face of a metal, it went from 0.8 to 1.9 N/m with the mesh and the thickness.", "The cut breaks 21.5 Ca–Ca (3.89 Å) and 10.7 Ca–Ga (3.29 Å) bonds per nm², for the two new faces together.", "The slab is bare and stoichiometric. A learned potential (PET-OMat) chose its cut and starting positions, from which r²SCAN relaxed it. A reconstruction may have been missed, and no other thickness was tried."], "values": {"surface_energy_J_per_m2": 0.53, "work_function_eV": 2.76, "tensile_surface_stress_averaged_over_directions_N_per_m": 1.1, "outer_atoms_move_out_from_slab_middle_A": {"Ca": 0.0}}, "structure": {"cell": {"a": 4.362, "b": 4.267, "c": 18.609}, "sites": [["Ca", "2a", 0, 0, 0], ["Ca", "4j", 0.5, 0, 0.3147], ["Ga", "4i", 0, 0, 0.434], ["Ga", "4j", 0.5, 0, 0.1378]], "relaxed_in": "r²SCAN", "starting_structure": "a calculated one from the Alexandria database", "slab": {"atoms": 14, "thickness_A": 18.6, "surface_cell": {"a": 4.27, "b": 4.36, "gamma": 90.0}}}, "ground_state": {"method": "r²SCAN", "program": "dft", "energy_above_hull_meV_per_atom": 12, "magnetic_order": "none"}, "run_times": {"this_property": ["The learned potential PET-OMat, first guess at the structure, which DFT may not use (7 atoms): 9 s on 4 vCPUs (AMD EPYC).", "The learned potential PET-OMat, screening and relaxations of candidate slabs, 3 runs (at most 112 atoms): from 47 s (1 face) to 3.1 min (14 faces) on 16 vCPUs, summing to 4.7 min.", "r²SCAN relaxation in a fixed cell, 4 runs (cell with vacuum): from 15 s (14 atoms, 81 k-points, 4 steps) to 2.0 min (56 atoms, 18 k-points, 4 steps) on 16 vCPUs (AMD EPYC), summing to 5.5 min.", "r²SCAN single point, 8 runs: from 18 s (14 atoms, 169 k-points, cell with vacuum) to 1.7 min (28 atoms, 78 k-points, cell with vacuum) on 16 vCPUs (AMD EPYC), summing to 6.2 min.", "Together these used 4.4 vCPU-hours.", "These runs were for 4 cuts of its faces together."]}}